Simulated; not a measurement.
{"formula": "Hf2TiCu2Zn5", "space_group": "P4/mbm", "property": "relaxed structure and formation energy", "method": {"name": "r²SCAN", "program": "dft", "known_error": "On alloys and other crystals with few anions or none in our tests, it missed measured formation enthalpies by 0.05 eV per atom and volumes by 1.5% on average. Its competing phases and elements may have used any of our builds. Put on one zero, their energies agreed within 0.13 meV per atom in nine of ten, but about one magnetic run in fifty ended in another state."}, "notes": ["A learned potential took the relaxation's first steps, and DFT finished it. No distortion of lower symmetry was looked for, except any that an order of spins or orbitals brings, so the crystal may be unstable against one.", "The values with spin–orbit coupling rest on a further run, with no atom moved and the spins started along c. All the others leave it out.", "The hull is built from a list of measured and predicted phases of these elements, in the same method. Most of those were relaxed by a learned potential and then loosely by DFT, which in a few left the potential's cell as it was.", "In our tests the cohesive energies of 22 transition metals missed by 0.4 eV per atom on average, and a compound carries its elements' errors in proportion.", "The states at the Fermi level are averaged over about 0.1 eV.", "A label such as Zn1 counts that element's sites, in the structure's order.", "The formation energy is relative to hcp Hf, ω-Ti (lower in r²SCAN than its usual form), fcc Cu and hcp Zn.", "Our list of phases has no other structure of this formula, so none was compared.", "r²SCAN can give a metal moments that are too large, or that the real one lacks, and can choose the wrong order."], "caution": "Some of these results are doubtful; see the notes after them.", "values": {"formation_energy_eV_per_atom": -0.233, "energy_above_hull_meV_per_atom": 30, "cohesive_energy_eV_per_atom": 3.49, "band_gap_eV": 0.0, "states_at_fermi_level_per_eV_per_atom": 0.34, "unenhanced_sommerfeld_coefficient_mJ_per_K2_per_mol_of_atoms": 0.79, "density_g_per_cm3": 9.39, "volume_Å3_per_atom": 15.19, "magnetic_order": "ferromagnetic", "kind_of_order_is_decided_in_this_method": false, "net_moment_μB_per_formula_unit": 1.12, "formation_energy_with_spin_orbit_eV_per_atom": -0.233, "band_gap_with_spin_orbit_eV": 0.0, "states_at_fermi_level_with_spin_orbit_per_eV_per_atom": 0.34, "dimensions_of_bonding": 3, "is_polar": false, "nearest_neighbours_Å": {"Cu–Zn": 2.44, "Hf–Cu": 2.53, "Ti–Zn": 2.75}, "neighbours": {"Hf": "3 Cu (1 at 2.53 and 2 at 2.64 Å), 10 Zn (2 at 2.99, 4 at 3.03 and 4 at 3.05 Å) and 2 Ti at 3.20 Å", "Ti": "8 Zn at 2.75 Å and 4 Hf at 3.20 Å", "Cu": "6 Zn (2 at 2.44 and 4 at 2.57 Å), 3 Hf (1 at 2.53 and 2 at 2.64 Å) and 1 Cu at 2.82 Å", "Zn1": "4 Cu at 2.44 Å, 4 Zn at 2.59 Å and 4 Hf at 2.99 Å", "Zn2": "2 Cu at 2.57 Å, 4 Zn (1 at 2.59, 2 at 2.67 and 1 at 2.89 Å), 2 Ti at 2.75 Å and 4 Hf (2 at 3.03 and 2 at 3.05 Å)"}, "shortest_distances_of_other_pairs_Å": {"Ti–Cu": 3.51, "Hf–Hf": 3.99, "Ti–Ti": 3.99}, "lowest_mixture_of_other_formulas": [{"formula": "HfTi3Zn8", "space_group": "P3m1", "share_of_atoms": 0.4, "formation_energy_eV_per_atom": -0.294, "structure_is_from": "Alexandria"}, {"formula": "HfCuZn", "space_group": "P-62m", "share_of_atoms": 0.3, "formation_energy_eV_per_atom": -0.256, "structure_is_from": "Alexandria"}, {"formula": "Hf6Cu7Zn16", "space_group": "Fm-3m", "share_of_atoms": 0.193, "formation_energy_eV_per_atom": -0.238, "structure_is_from": "the Materials Project"}, {"formula": "HfCu2Zn", "space_group": "Fm-3m", "share_of_atoms": 0.107, "formation_energy_eV_per_atom": -0.215, "structure_is_from": "the Materials Project"}], "energy_above_that_mixture_meV_per_atom": 30}, "structure": {"cell": {"a": 8.725, "c": 3.991}, "sites": [["Hf", "4g", 0.1807, 0.6807, 0], ["Ti", "2a", 0, 0, 0], ["Cu", "4g", 0.3856, 0.8856, 0], ["Zn", "2c", 0, 0.5, 0.5], ["Zn", "8j", 0.0565, 0.209, 0.5]], "relaxed_in": "r²SCAN", "before_relaxation": {"source": "a calculated one from the Alexandria database", "space_group": "P4/mbm", "cell": {"a": 8.843, "c": 3.998}, "sites": [["Hf", "4g", 0.1806, 0.6806, 0], ["Ti", "2a", 0, 0, 0], ["Cu", "4g", 0.3848, 0.8848, 0], ["Zn", "2c", 0, 0.5, 0.5], ["Zn", "8j", 0.0557, 0.2079, 0.5]]}}, "notes_on_the_results": {"notes": ["The magnetic order is undecided, since the lowest states are too close to rank with confidence."]}, "run_times": {"relaxation_and_ground_state": ["The learned potential PET-MAD, first guess at the structure, which DFT may not use (20 atoms): 11 s on 4 vCPUs (Intel Xeon).", "r²SCAN single point, 4 runs (20 atoms): from 21 s (32 k-points, spin-polarised) to 45 s (108 k-points, spin-polarised, light settings) on 4 vCPUs (Intel Xeon), summing to 2.0 min.", "r²SCAN single point, 11 runs (spin-polarised): from 13 s (20 atoms, 108 k-points, light settings) to 8.2 min (80 atoms, 96 k-points) on 16 vCPUs (Intel Xeon), summing to 19 min.", "r²SCAN relaxation, 3 runs (spin-polarised): from 59 s (20 atoms, 126 k-points, 6 steps) to 4.8 min (80 atoms, 36 k-points, 4 steps) on 16 vCPUs (Intel Xeon), summing to 7.9 min.", "r²SCAN single point with band energies (20 atoms, 384 k-points, bands at 103 k-points, spin-polarised): 92 s on 16 vCPUs (Intel Xeon).", "r²SCAN single point with density of states (20 atoms, 64 k-points, 512-point k-mesh for the density of states, spin-polarised): 23 s on 16 vCPUs (AMD EPYC).", "r²SCAN+SOC single point with density of states (20 atoms, 64 k-points, 512-point k-mesh for the density of states): 2.0 min on 16 vCPUs (Intel Xeon).", "Together these used 8.3 vCPU-hours."]}}